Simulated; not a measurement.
{"formula": "ScMn2", "space_group": "Cmcm", "property": "relaxed structure and ground state", "method": {"name": "BEEF-vdW", "program": "VASP 6.6.1", "in_general": "The crystal is relaxed with density functional theory in VASP, a plane-wave PAW code, using BEEF-vdW, a nonlocal van der Waals functional that was trained on molecules, solids and surfaces, with spin. DFT starts from a learned potential's guess (PET-MAD or PET-OMat) where that lies near the starting structure, and from the starting structure too where the guess goes far. A few collinear magnetic orders are tried wherever a moment survives, and the relaxation keeps the starting symmetry unless such an order lowers it. All this is at 0 K, for perfectly ordered crystals, without zero-point energy, spin–orbit coupling or a Hubbard U. VASP gives the energies, forces and stresses, and our own optimiser moves the atoms and the cell, with the stress corrected for the finite cutoff."}, "caution": "Some of these results are doubtful; see the notes after them.", "structure": {"cell": {"a": 5.127, "b": 8.539, "c": 8.145}, "sites": [["Sc", "8f", 0, 0.3318, 0.0631], ["Mn", "4a", 0, 0, 0], ["Mn", "4c", 0, 0.8145, 0.25], ["Mn", "8g", 0.2499, 0.0772, 0.25]], "relaxed_in": "BEEF-vdW", "starting_structure": "a calculated one from the Materials Project", "before_relaxation": {"space_group": "P6_3/mmc", "cell": {"a": 5.342, "c": 8.235}, "sites": [["Sc", "4f", "1/3", "2/3", 0.0659], ["Mn", "2a", 0, 0, 0], ["Mn", "6h", 0.829, 0.658, 0.25]]}}, "values": {"volume_Å3_per_atom": 14.86, "density_g_per_cm3": 5.77, "formation_energy_eV_per_atom": -0.152, "band_gap_eV": 0.0, "magnetic_order": "ferrimagnetic", "net_spin_moment_μB_per_formula_unit": 0.22, "largest_atomic_spin_moment_μB": 2.05}, "notes_on_the_results": {"notes": ["Relaxed ScMn₂: space group Cmcm, 12 atoms in the primitive cell, 14.86 Å³ per atom, 5.77 g/cm³", "The crystal began in space group P6_3/mmc with 12 atoms in the primitive cell, and lost some of that symmetry.", "Neighbours: Sc has 12 Mn at 2.84 to 2.99 Å and 4 Sc (1 at 3.04, 1 at 3.05 and 2 at 3.10 Å). Mn1 has 6 Mn (4 at 2.49 and 2 at 2.58 Å) and 6 Sc (2 at 2.88 and 4 at 2.98 Å) [icosahedron]. Mn2 has 6 Mn (2 at 2.40 and 4 at 2.58 Å) and 6 Sc (2 at 2.84 and 4 at 2.99 Å) [icosahedron]. Mn3 has 6 Mn at 2.40 to 2.58 Å and 6 Sc (2 at 2.89, 2 at 2.95 and 2 at 2.96 Å) [icosahedron].", "DFT ends in this structure from the starting structure.", "Formation energy: −0.152 eV per atom, from hcp Sc (space group P6_3/mmc, ferromagnetic in BEEF-vdW, unlike the real metal) and α-Mn (space group I-43m, taken as ferrimagnetic, unlike the real metal).", "Magnetism: ferrimagnetic, with a net moment of 0.22 μB per formula unit (μ₀M = 0.057 T). Spins are opposed in all of the Mn2–Mn3 pairs at 2.40 Å and in all of the Mn1–Mn3 pairs at 2.49 Å. The moments within atomic spheres, whose radii are about 0.4 of each atom's shortest bond and so grow with it, are Mn1 −1.91, Mn3 2.05, Mn2 −1.80 μB.", "This is the lowest state found from 29 collinear starts (one more did not converge). On the structure relaxed from parallel spins, rougher runs with fewer k-points give the states these energies in meV per Mn, by the share of Mn–Mn pairs that are opposed: 8/9 at 2.48 Å, none at 2.61 Å and none at 4.21 Å, −12.9; 2/3 at 2.48 Å, none at 2.61 Å and none at 4.21 Å, 0; this order (2/3 at 2.48 Å, 2/3 at 2.61 Å and 2/3 at 4.21 Å), +0.1; 2/3 at 2.48 Å, 2/3 at 2.61 Å and 1/3 at 4.21 Å, +5.6. With each relaxed and with the full k-points, this state lies 32 meV per Mn below the state that parallel spins led to. The order that is lowest in the list ends 8.2 meV per Mn above this one. Some spins of a parallel start turned over by themselves, so there is no relaxed parallel state to compare with. The list leaves out further states, from +7.9 up.", "By our own fit to the orders' energies, the Mn–Mn pairs at 2.48 Å favour opposed spins, yet this order has 1/3 of them parallel. So a non-collinear order, which this search leaves out, may be lower.", "This order ends lower than in the list, after a relaxation that strains the crystal by up to 3.6% and shifts atoms by up to 0.13 Å.", "Band gap (BEEF-vdW): none, so it is a metal. The density of states at the Fermi level, averaged over about 0.1 eV, is 1.02 per eV per atom. Its spin polarisation is 16%, in favour of the minority spin."], "on_the_method": {"caveats": ["By our own fit to the orders' energies, the Mn–Mn pairs at 2.48 Å favour opposed spins, yet this order has 1/3 of them parallel. So a non-collinear order, which this search leaves out, may be lower."]}}, "run_times": {"this_calculation": ["VASP, BEEF-vdW single point, 75 runs (12 atoms): from 2.1 min (196 k-points, light settings) to 3.1 h (196 k-points, spin-polarised, light settings) on 16 vCPUs, summing to 21 h.", "VASP, BEEF-vdW single point, 16 runs (24 atoms, spin-polarised): from 24 min to 4.2 h (both of those: 96 k-points, light settings) on 32 vCPUs, summing to 23 h.", "The learned potential PET-OMat, finite-difference Hessian to precondition DFT's relaxation, 24 runs: from 8 s (12 atoms) to 14 s (24 atoms) on 4 vCPUs, summing to 4.5 min.", "VASP, BEEF-vdW relaxation, 19 runs (12 atoms): from 13 min (144 k-points, 6 steps) to 4.4 h (144 k-points, spin-polarised, 10 steps) on 16 vCPUs, summing to 17 h.", "VASP, BEEF-vdW relaxation, 4 runs (24 atoms, spin-polarised): from 82 min (60 k-points, 5 steps) to 2.2 h (54 k-points, 8 steps) on 32 vCPUs (AMD EPYC), summing to 6.7 h.", "VASP, BEEF-vdW relaxation, with its SCF unconverged, 2 runs (24 atoms, 60 k-points, spin-polarised): 2.8 to 4.5 h each on 32 vCPUs (AMD EPYC).", "VASP, check of an input that wasn't run, unfinished, 2 runs: 2 s each on 32 vCPUs (AMD EPYC).", "VASP, BEEF-vdW single point, with its SCF unconverged, 2 runs (24 atoms, 96 k-points, spin-polarised, light settings): 2.9 to 3.5 h each on 32 vCPUs (AMD EPYC).", "VASP, BEEF-vdW single point with band energies (12 atoms, 320 k-points, bands at 126 k-points, spin-polarised): 29 min on 16 vCPUs (AMD EPYC).", "Together these used 2010 vCPU-hours."]}}